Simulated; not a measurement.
{"formula": "La2O3", "space_group": "R-3c", "property": "effective masses", "method": {"name": "r²SCAN without spin–orbit coupling or phonons, as the bare bands' conductivity masses, averaged over each edge's carriers at 300 K", "program": "The DFT code and BoltzTraP2 26.3.1", "known_error": "In our tests against HSE06 with spin–orbit coupling, r²SCAN's mean masses were 8% off for the electrons of 12 semiconductors and 13% off for the holes of nine, which were mostly too light."}, "notes": ["A carrier's mass is the harmonic mean over directions.", "The distance to the next band is the least at one k-point, among the states within 0.1 eV of the edge.", "Coordinates of k are in the reciprocal axes of the conventional cell.", "The remaining notes are on the crystal's structure and ground state.", "The gap in r²SCAN is typically 20 to 30% too narrow, by our tests."], "values": {"electron_mass_mₑ": 0.66, "electron_masses_by_direction_mₑ": {"in the ab plane": 0.88, "along c": 0.44}, "electron_density_of_states_mass_mₑ": 0.66, "effective_density_of_conduction_states_at_300_K_per_cm3": 1.4e+19, "conduction_bottom_at": "Γ", "distance_to_the_next_conduction_band_eV": 0.73, "hole_mass_mₑ": 1.7, "hole_masses_by_direction_mₑ": {"in the ab plane": 1.4, "along c": 2.9}, "hole_density_of_states_mass_mₑ": 6.4, "effective_density_of_valence_states_at_300_K_per_cm3": 4e+20, "valence_top_at": "near k = (0, 0.56, 0.45)", "distance_to_the_next_valence_band_eV": 0.06}, "structure": {"cell": {"a": 6.251, "c": 15.628}, "sites": [["La", "12c", 0, 0, 0.1374], ["O", "18e", 0.2856, 0, 0.25]], "relaxed_in": "r²SCAN", "starting_structure": "a calculated one from the Alexandria database"}, "ground_state": {"method": "r²SCAN", "program": "dft", "energy_above_hull_meV_per_atom": 51, "magnetic_order": "none"}, "notes_on_the_results": {"notes": ["The remaining notes are on the crystal's structure and ground state.", "The crystal lies 51 meV per atom above another structure of this formula, one from the Materials Project in space group P-3m1."]}, "run_times": {"this_property": ["r²SCAN single point with band energies, 3 runs (10 atoms, 4×4×4 k-mesh): from 8 s (bands at 1 k-point) to 13 s (bands at 44 k-points) on 4 vCPUs (AMD EPYC), summing to 30 s.", "r²SCAN single point with band energies, 4 runs (10 atoms, 4×4×4 k-mesh): from 9 s (bands at 259 k-points) to 14 s (bands at 320 k-points) on 16 vCPUs (AMD EPYC), summing to 44 s.", "BoltzTraP2, band interpolation and Boltzmann transport (10 atoms, 6 bands, 557 irreducible k-points): 25 s on 4 vCPUs (AMD EPYC).", "Together these used 15 vCPU-minutes."]}}